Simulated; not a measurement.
{"material": "amorphous B₀.₆Zn₀.₄O₀.₇₉N₀.₃₄ on Si", "family": "amorphous insulators on silicon, germanium and other cubic channels", "design": {"channel": "Si", "host": "B", "guest": "Zn", "share": 0.4, "nitrogen": 0.3}, "what": "one cell of amorphous B₀.₆Zn₀.₄O₀.₇₉N₀.₃₄", "formula": "Zn27B41N23O54", "method": "Quenched from the melt with the learned potential PET-MAD, which also gave the vibrations, and relaxed with its cell in r²SCAN (our DFT code). The gap with vibrations is from one snapshot, so its difference from the gap at rest is noisy. A gap is at Γ. It passes over one filled level for every 20 anions, and up to as many empty ones that are spread over fewer than ten atoms. The optical permittivity is from r²SCAN in VASP.", "check_against_measurements": {"summary": "This method failed its check, against internal photoemission from one group on 12 channels and photoemission from seven groups on silicon. Between channels, a change in the insulator's conduction edge over the channel's valence edge was 0.68 eV off (root mean square), where 0.5 was allowed and predicting no change gives 0.70. A change of insulator was 0.69 eV off for electrons, against 0.64, and 0.87 for holes, against 0.92. Without silica, both were about twice as far off as predicting no change. Against internal photoemission, the conduction edges of insulators other than silica lay 0.5 eV too low on silicon, on average, and 0.5 eV too high on germanium. Barriers for holes were 0.7 eV too high on average, and Al₂O₃'s and HfO₂'s on silicon 0.9 to 2.3 eV too high. Nine of the alloy channels weren't compared, SiGe among them. The channel's gap, which the barrier for electrons subtracts, is unchecked, as are the density, the permittivity and the bonds.", "properties": {}}, "caveats": ["By our own rule, a cell is partly crystallised if its cations' strongest Bragg peak is over half a perfect crystal's. Glassy ones have 0.15 to 0.4 of it, and some lie between.", "The hybrid's gaps of these glasses can miss those of real films by about 2 eV either way. Silica's is 9.9 eV against a measured 8.9 (Afanas'ev and Stesmans, 2000)."], "quench_ps": 14.7, "partly_crystallised": false, "density_g_cm3": 3.127, "optical_permittivity_zz": 2.885, "gap_ev": {"r2scan": 3.13, "hse06": 4.211, "dielectric_dependent_pbe0": 5.818, "dielectric_dependent_pbe0_with_vibrations": 5.273}, "cations": {"B": {"anions_around": 2.976, "median_bond_angstrom": 1.397}, "Zn": {"anions_around": 3.704, "median_bond_angstrom": 1.994}}, "largest_force_left_ev_angstrom": 0.053, "structure_from_learned_potential": {"lattice_angstrom": [[12.212, 0.0, 0.0], [0.0, 12.212, 0.0], [0.0, 0.0, 12.212]], "sites_fractional": [["N", 0.672, 0.4627, 0.8557], ["N", 0.1659, 0.1662, 0.1399], ["B", 0.3668, 0.6657, 0.3089], ["N", 0.6029, 0.4647, 0.4039], ["O", 0.8065, 0.6022, 0.8985], ["N", 0.677, 0.6787, 0.2008], ["B", 0.6886, 0.6537, 0.5623], ["B", 0.1768, 0.1482, 0.4986], ["B", 0.4651, 0.5178, 0.1735], ["B", 0.9073, 0.0566, 0.3793], ["Zn", 0.7827, 0.867, 0.5836], ["O", 0.7044, 0.3652, 0.2526], ["O", 0.5707, 0.8275, 0.9829], ["O", 0.4799, 0.2336, 0.3081], ["Zn", 0.615, 0.0577, 0.5824], ["Zn", 0.6098, 0.1782, 0.1175], ["N", 0.575, 0.8441, 0.2854], ["N", 0.2446, 0.7697, 0.7576], ["Zn", 0.0214, 0.84, 0.6485], ["Zn", 0.9255, 0.007, 0.8011], ["O", 0.4282, 0.2799, 0.1336], ["N", 0.396, 0.4733, 0.0905], ["O", 0.6797, 0.1071, 0.2331], ["B", 0.6955, 0.2512, 0.5138], ["B", 0.2529, 0.5105, 0.6086], ["O", 0.9571, 0.522, 0.7559], ["O", 0.737, 0.502, 0.1048], ["O", 0.2272, 0.4646, 0.5115], ["O", 0.2632, 0.6248, 0.6179], ["B", 0.3949, 0.6301, 0.8637], ["B", 0.9659, 0.4179, 0.7117], ["O", 0.8719, 0.1593, 0.3777], ["B", 0.1969, 0.4873, 0.7935], ["O", 0.1556, 0.0637, 0.5684], ["N", 0.8646, 0.3795, 0.6626], ["O", 0.6659, 0.3185, 0.0617], ["Zn", 0.2482, 0.4607, 0.2043], ["O", 0.4231, 0.3329, 0.9457], ["O", 0.947, 0.3976, 0.4783], ["Zn", 0.0478, 0.4271, 0.9587], ["O", 0.8663, 0.7221, 0.043], ["B", 0.94, 0.0358, 0.5838], ["Zn", 0.7424, 0.4628, 0.7154], ["O", 0.9365, 0.3181, 0.9491], ["Zn", 0.3661, 0.0798, 0.7418], ["Zn", 0.2734, 0.5541, 0.0077], ["O", 0.2022, 0.1337, 0.3906], ["O", 0.447, 0.5614, 0.8081], ["O", 0.5856, 0.0561, 0.0154], ["O", 0.3767, 0.661, 0.419], ["O", 0.2334, 0.1658, 0.8079], ["B", 0.0266, 0.6123, 0.7615], ["B", 0.2259, 0.7176, 0.1854], ["Zn", 0.1507, 0.0721, 0.9197], ["O", 0.219, 0.0025, 0.2479], ["B", 0.9232, 0.224, 0.891], ["N", 0.8094, 0.2181, 0.8466], ["O", 0.4421, 0.2855, 0.496], ["B", 0.6976, 0.5685, 0.9013], ["B", 0.6762, 0.4046, 0.1356], ["N", 0.4782, 0.0348, 0.6353], ["O", 0.1737, 0.8063, 0.1418], ["O", 0.6242, 0.1397, 0.8458], ["O", 0.9633, 0.1377, 0.6306], ["N", 0.5782, 0.4809, 0.1928], ["Zn", 0.5201, 0.4334, 0.8731], ["O", 0.0598, 0.3588, 0.7059], ["B", 0.8621, 0.9095, 0.2217], ["B", 0.2471, 0.7633, 0.878], ["O", 0.432, 0.5962, 0.2487], ["B", 0.916, 0.8204, 0.0374], ["B", 0.6805, 0.451, 0.4888], ["Zn", 0.8176, 0.7154, 0.7657], ["B", 0.0712, 0.8703, 0.896], ["O", 0.9095, 0.8946, 0.121], ["N", 0.1421, 0.5918, 0.7705], ["O", 0.9054, 0.9862, 0.2881], ["B", 0.4138, 0.9454, 0.6045], ["O", 0.4326, 0.8562, 0.5358], ["O", 0.951, 0.0119, 0.4732], ["Zn", 0.7569, 0.2235, 0.3049], ["B", 0.4958, 0.876, 0.2172], ["B", 0.1439, 0.2682, 0.1403], ["O", 0.718, 0.7967, 0.8667], ["B", 0.6752, 0.7821, 0.2395], ["B", 0.5076, 0.2491, 0.4187], ["Zn", 0.0854, 0.3798, 0.5373], ["N", 0.902, 0.9468, 0.6531], ["Zn", 0.0662, 0.5993, 0.1012], ["N", 0.1639, 0.8467, 0.582], ["B", 0.8618, 0.3781, 0.5431], ["O", 0.6178, 0.6411, 0.9355], ["Zn", 0.8396, 0.2215, 0.6872], ["Zn", 0.2941, 0.7749, 0.4981], ["B", 0.2125, 0.961, 0.5509], ["B", 0.2165, 0.6654, 0.7142], ["B", 0.4164, 0.3622, 0.0547], ["N", 0.1855, 0.9875, 0.051], ["O", 0.7842, 0.0278, 0.8838], ["O", 0.4461, 0.0508, 0.8866], ["B", 0.5489, 0.0869, 0.9111], ["O", 0.1796, 0.2512, 0.5413], ["Zn", 0.302, 0.3317, 0.4575], ["O", 0.4234, 0.9109, 0.153], ["O", 0.6822, 0.9482, 0.4821], ["O", 0.1281, 0.3727, 0.1349], ["O", 0.0018, 0.1473, 0.865], ["N", 0.3293, 0.6905, 0.9268], ["O", 0.3008, 0.7432, 0.266], ["Zn", 0.1023, 0.192, 0.7046], ["B", 0.4063, 0.2907, 0.2467], ["B", 0.2236, 0.0271, 0.3554], ["O", 0.9688, 0.8552, 0.9433], ["B", 0.1894, 0.0532, 0.1499], ["B", 0.8829, 0.6238, 0.9844], ["Zn", 0.7616, 0.3492, 0.9301], ["O", 0.7647, 0.8588, 0.2524], ["B", 0.6716, 0.5751, 0.1651], ["Zn", 0.2683, 0.3011, 0.8778], ["O", 0.6164, 0.2179, 0.4381], ["N", 0.3005, 0.9513, 0.6504], ["O", 0.9817, 0.7139, 0.75], ["Zn", 0.4538, 0.9383, 0.0038], ["N", 0.9683, 0.5548, 0.0045], ["Zn", 0.6904, 0.9318, 0.9537], ["O", 0.6922, 0.532, 0.5723], ["N", 0.7495, 0.3554, 0.4985], ["O", 0.72, 0.1775, 0.5927], ["N", 0.2029, 0.6056, 0.1582], ["O", 0.2495, 0.9516, 0.4349], ["O", 0.3254, 0.3534, 0.2914], ["B", 0.6345, 0.7528, 0.9267], ["N", 0.7566, 0.7192, 0.6238], ["B", 0.2372, 0.8555, 0.6765], ["O", 0.0786, 0.9455, 0.8152], ["Zn", 0.6739, 0.9888, 0.3277], ["Zn", 0.5655, 0.8368, 0.4582], ["N", 0.1678, 0.818, 0.9422], ["O", 0.2619, 0.4499, 0.7056], ["N", 0.1992, 0.4403, 0.9014], ["O", 0.6135, 0.6893, 0.4868], ["B", 0.7384, 0.1272, 0.8602], ["B", 0.1808, 0.8717, 0.0506], ["B", 0.625, 0.4357, 0.2964], ["Zn", 0.5134, 0.5863, 0.4258]]}, "structure_after_r2scan": {"lattice_angstrom": [[12.258, 0.072, 0.417], [0.072, 12.269, 0.077], [0.417, 0.077, 12.001]], "sites_fractional": [["N", 0.6662, 0.4728, 0.8574], ["N", 0.1841, 0.1321, 0.0938], ["B", 0.3541, 0.6528, 0.3166], ["N", 0.6023, 0.4813, 0.4084], ["O", 0.7948, 0.6087, 0.906], ["N", 0.6433, 0.6706, 0.2312], ["B", 0.7018, 0.6702, 0.5613], ["B", 0.1722, 0.1495, 0.4922], ["B", 0.4523, 0.5085, 0.1713], ["B", 0.8986, 0.0527, 0.3814], ["Zn", 0.7926, 0.8803, 0.5946], ["O", 0.7008, 0.372, 0.2505], ["O", 0.5435, 0.8355, 0.9777], ["O", 0.4873, 0.2375, 0.3074], ["Zn", 0.6164, 0.0743, 0.5897], ["Zn", 0.5998, 0.182, 0.1208], ["N", 0.617, 0.8665, 0.2874], ["N", 0.2368, 0.7665, 0.7527], ["Zn", 0.0231, 0.8386, 0.6423], ["Zn", 0.9337, 0.0124, 0.813], ["O", 0.4284, 0.2684, 0.1312], ["N", 0.3974, 0.4606, 0.0825], ["O", 0.6882, 0.1172, 0.2241], ["B", 0.6946, 0.2673, 0.512], ["B", 0.2522, 0.513, 0.5975], ["O", 0.9504, 0.5266, 0.7539], ["O", 0.7204, 0.5138, 0.1008], ["O", 0.2255, 0.4676, 0.5013], ["O", 0.2627, 0.6259, 0.6064], ["B", 0.3953, 0.6203, 0.8442], ["B", 0.9607, 0.4237, 0.7068], ["O", 0.8676, 0.1554, 0.3688], ["B", 0.1926, 0.4857, 0.7857], ["O", 0.1564, 0.0664, 0.568], ["N", 0.8622, 0.3879, 0.659], ["O", 0.6554, 0.3256, 0.061], ["Zn", 0.237, 0.4424, 0.2064], ["O", 0.42, 0.3216, 0.9375], ["O", 0.9482, 0.4047, 0.4673], ["Zn", 0.0322, 0.4333, 0.94], ["O", 0.8465, 0.7201, 0.0566], ["B", 0.945, 0.0435, 0.5832], ["Zn", 0.742, 0.4819, 0.7116], ["O", 0.9205, 0.3274, 0.9354], ["Zn", 0.3668, 0.0872, 0.7443], ["Zn", 0.2716, 0.5406, 0.0025], ["O", 0.1952, 0.1311, 0.3802], ["O", 0.4534, 0.5536, 0.7876], ["O", 0.5654, 0.0609, 0.0244], ["O", 0.4072, 0.6852, 0.4038], ["O", 0.2332, 0.1672, 0.8059], ["B", 0.0222, 0.6139, 0.7597], ["B", 0.2139, 0.6863, 0.2006], ["Zn", 0.1885, 0.0603, 0.9272], ["O", 0.2433, 0.9999, 0.2418], ["B", 0.9108, 0.2319, 0.8797], ["N", 0.7978, 0.2201, 0.845], ["O", 0.4422, 0.2854, 0.5008], ["B", 0.6855, 0.576, 0.9073], ["B", 0.6635, 0.41, 0.1351], ["N", 0.4761, 0.0421, 0.6328], ["O", 0.2083, 0.7873, 0.1513], ["O", 0.6203, 0.131, 0.8455], ["O", 0.9614, 0.1486, 0.6175], ["N", 0.5645, 0.4766, 0.199], ["Zn", 0.5166, 0.4325, 0.8715], ["O", 0.0556, 0.3653, 0.6989], ["B", 0.8661, 0.8776, 0.2418], ["B", 0.2416, 0.7504, 0.8739], ["O", 0.4019, 0.5887, 0.2341], ["B", 0.9129, 0.8073, 0.0517], ["B", 0.6823, 0.4683, 0.4867], ["Zn", 0.8149, 0.7219, 0.7748], ["B", 0.0724, 0.8661, 0.9172], ["O", 0.9258, 0.8757, 0.1405], ["N", 0.1365, 0.5896, 0.7645], ["O", 0.8685, 0.9692, 0.3055], ["B", 0.4151, 0.952, 0.6065], ["O", 0.4418, 0.8634, 0.5385], ["O", 0.9523, 0.0129, 0.47], ["Zn", 0.7605, 0.2312, 0.2946], ["B", 0.5257, 0.8824, 0.2319], ["B", 0.1604, 0.2326, 0.1261], ["O", 0.7095, 0.8042, 0.8783], ["B", 0.6904, 0.7709, 0.2587], ["B", 0.5119, 0.2544, 0.4192], ["Zn", 0.0822, 0.3822, 0.5275], ["N", 0.9148, 0.9558, 0.6618], ["Zn", 0.0587, 0.5924, 0.094], ["N", 0.1701, 0.8521, 0.5783], ["B", 0.8606, 0.388, 0.5374], ["O", 0.6021, 0.6487, 0.939], ["Zn", 0.835, 0.229, 0.6819], ["Zn", 0.3087, 0.7883, 0.4853], ["B", 0.2191, 0.9666, 0.5524], ["B", 0.2117, 0.6643, 0.7054], ["B", 0.4163, 0.3501, 0.0487], ["N", 0.2527, 0.9538, 0.0423], ["O", 0.7821, 0.0306, 0.896], ["O", 0.4356, 0.0589, 0.8916], ["B", 0.5362, 0.0888, 0.9165], ["O", 0.1747, 0.2525, 0.5319], ["Zn", 0.3059, 0.3333, 0.4627], ["O", 0.4421, 0.9039, 0.1834], ["O", 0.6981, 0.9666, 0.4924], ["O", 0.1417, 0.3329, 0.142], ["O", 0.9934, 0.1609, 0.8491], ["N", 0.3227, 0.6738, 0.912], ["O", 0.2497, 0.6907, 0.3084], ["Zn", 0.0946, 0.1967, 0.7101], ["B", 0.4085, 0.2851, 0.2469], ["B", 0.2353, 0.0289, 0.3505], ["O", 0.9676, 0.836, 0.9527], ["B", 0.2275, 0.0308, 0.1344], ["B", 0.8673, 0.6256, 0.9915], ["Zn", 0.7515, 0.3556, 0.9235], ["O", 0.7996, 0.7915, 0.2708], ["B", 0.6525, 0.5758, 0.1728], ["Zn", 0.2672, 0.3002, 0.8733], ["O", 0.622, 0.2328, 0.4344], ["N", 0.2985, 0.9543, 0.653], ["O", 0.9798, 0.7164, 0.7473], ["Zn", 0.4203, 0.9392, 0.0209], ["N", 0.9589, 0.5611, 0.0001], ["Zn", 0.6705, 0.9394, 0.958], ["O", 0.7023, 0.5498, 0.5673], ["N", 0.7488, 0.3704, 0.4968], ["O", 0.7144, 0.1948, 0.594], ["N", 0.19, 0.5833, 0.1543], ["O", 0.2679, 0.9608, 0.4333], ["O", 0.3239, 0.3447, 0.2935], ["B", 0.6164, 0.7609, 0.9305], ["N", 0.7606, 0.7315, 0.6319], ["B", 0.2369, 0.8559, 0.6744], ["O", 0.0832, 0.959, 0.8566], ["Zn", 0.6934, 0.0053, 0.3302], ["Zn", 0.5865, 0.8577, 0.4765], ["N", 0.165, 0.8004, 0.9525], ["O", 0.2629, 0.4514, 0.6951], ["N", 0.1916, 0.4366, 0.8957], ["O", 0.6416, 0.712, 0.4792], ["B", 0.733, 0.1257, 0.8639], ["B", 0.211, 0.8438, 0.0529], ["B", 0.6186, 0.438, 0.3029], ["Zn", 0.5574, 0.6309, 0.381]]}, "run_times": ["r²SCAN and HSE06 on the channel's crystal in our DFT code (8 atoms): 26 s on 16 vCPUs (Intel Xeon).", "melt, quench and vibrations of the glass with PET-MAD, 6 runs (145 atoms): 1,490 to 4,319 s each on 4 vCPUs (AMD EPYC, Intel Xeon).", "r²SCAN relaxation of the glass in our DFT code, 6 runs (145 atoms): 373 to 1,605 s each on 16 vCPUs (AMD EPYC, Intel Xeon).", "levels of the glass in our DFT code, once with HSE06 and twice with dielectric-dependent PBE0, 6 runs (145 atoms): 395 to 650 s each on 16 vCPUs (AMD EPYC, Intel Xeon).", "melt and quench of the insulator on the channel with PET-MAD, 10 runs (262 atoms): 1,441 to 2,461 s each on 16 vCPUs (AMD EPYC).", "r²SCAN relaxation of the stack in our DFT code, 10 runs (262 atoms): 162 to 548 s each on 16 vCPUs (AMD EPYC, Intel Xeon)."]}